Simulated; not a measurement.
{"formula": "CuNiSbS4", "space_group": "Imma", "property": "orbital make-up of the electronic states", "method": {"name": "r²SCAN, with Löwdin's projections of the states", "program": "our DFT code", "known_error": "In our tests on 61 crystals, our DFT code and VASP agreed within 0.05 eV on a centre and 1 point on a share nine times in ten, but another choice of orbitals often changes a share by 10 to 60% of itself, and typically moves a centre by 0.1 eV, or by 0.3 for an early metal's d and 0.7 for a metal's p."}, "notes": ["Our DFT code projects the states on free atoms' orbitals, made orthogonal by Löwdin's method, and our own script averages over energy, so counts and shares are approximate.", "A shell's centre is the mean energy of the middle 80% of its filled states, over all its element's atoms, and its marks are the means around their 10% and 90% points. Its count includes its share of the bonds, so a formally empty shell has one too.", "Energies are from the valence-band top, and states are counted down to −12 eV, or −17 for Sb 5s, Sb 5p and S 3p. A shell may have gaps between its marks, so its centre is a mean and needn't be a level. Weight in a distant band can pull a mark far out, and the centre too.", "The shares of the highest filled and the lowest empty state are means over any states that are degenerate with them. Those within 0.3 eV can differ, since a flatter band nearby can outweigh that state.", "The rest of the states lies in shells that aren't named, such as most elements' outer s, or in no orbital, as between the atoms. Most metals' empty p shells aren't projected on, so their neighbours' counts and shares take in part of that weight.", "These states are calculated without spin–orbit coupling, which would split Sb 5p.", "The remaining notes are on the crystal's structure and ground state.", "r²SCAN can choose the wrong magnetic order, or give one to a crystal that really has none."], "caution": "The crystal's structure or ground state is in some doubt; see the notes after the results.", "values": {"filled_shells": {"Cu 3d": {"electrons_per_atom": 9.7, "centre_eV": -2.13, "lower_mark_eV": -3.8, "upper_mark_eV": -0.9}, "Ni 3d": {"electrons_per_atom": 8.5, "centre_eV": -2.55, "lower_mark_eV": -4.7, "upper_mark_eV": -1.2}, "Sb 5s": {"electrons_per_atom": 1.5, "centre_eV": -10.66, "lower_mark_eV": -15.5, "upper_mark_eV": -5.0}, "Sb 5p": {"electrons_per_atom": 2.4, "centre_eV": null, "lower_mark_eV": null, "upper_mark_eV": -2.7}, "S 3p": {"electrons_per_atom": 4.7, "centre_eV": -3.65, "lower_mark_eV": -6.4, "upper_mark_eV": -0.9}}, "shares_within_0.3_eV_of_the_valence_band_top_percent": {"S 3p": 59, "Ni 3d": 18, "Cu 3d": 16, "Sb 5s": 1, "Sb 5p": 1, "the rest": 4}, "shares_within_0.3_eV_of_the_conduction_band_bottom_percent": {"S 3p": 56, "Sb 5s": 15, "Cu 3d": 14, "Ni 3d": 9, "Sb 5p": 1, "the rest": 5}, "shares_of_the_highest_filled_state_percent": {"S 3p": 64, "Ni 3d": 21, "Cu 3d": 10, "Sb 5p": 3, "the rest": 2}, "shares_of_the_lowest_empty_state_percent": {"S 3p": 47, "Cu 3d": 17, "Ni 3d": 13, "Sb 5s": 13, "the rest": 11}}, "structure": {"cell": {"a": 7.115, "b": 7.276, "c": 10.009}, "sites": [["Cu", "4e", 0, 0.25, 0.6464], ["Ni", "4c", 0.25, 0.25, 0.25], ["Sb", "4a", 0, 0, 0], ["S", "8h", 0, 0.0248, 0.2478], ["S", "8i", 0.2456, 0.25, 0.4927]], "relaxed_in": "r²SCAN", "starting_structure": "a calculated one from the Alexandria database"}, "ground_state": {"method": "r²SCAN", "program": "our DFT code", "energy_above_hull_meV_per_atom": 25, "magnetic_order": "antiferromagnetic"}, "notes_on_the_results": {"notes": ["Part of Sb 5p lies far down, among the s bands, which pull its lower mark down to −14.0 eV, and can pull its centre too, which comes out at −6.97 eV, so neither is given as a value.", "The remaining notes are on the crystal's structure and ground state.", "The ground state's band edges weren't searched for again with spin–orbit coupling, so its gap with that may be too wide.", "Calculated moments can open a gap as narrow as this crystal's in one that is really a metal, as r²SCAN's do in TaSe₂, though a real gap may also be wider."]}, "run_times": {"this_property": ["Our DFT code, r²SCAN single point with density of states (28 atoms, 48 k-points, 384-point k-mesh for the density of states, spin-polarised): 2.2 min on 16 vCPUs (AMD EPYC)."]}}